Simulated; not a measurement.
{"property": "binding energies and charge levels of a defect pair", "host": "4H-SiC", "formula": "SiC", "space_group": "P6_3mc", "defect": "O on a site of C next to Sc on a site of Si", "symbol": "O_C–Sc_Si", "method": "The defects' values and the gaps are calculated by DFT, and not measured. The main ones are the hybrid HSE06's, with r²SCAN's beside them where those were obtained. The program is the DFT code, a plane-wave PAW code, at 420 eV, with one mean-value k-point in each supercell. In every functional the cell is held at r²SCAN's lattice, and the host's sites and the distances between them are r²SCAN's. At each charge r²SCAN relaxed many starts in the small cell (sites, bonds made or broken, spins and random moves), and the best of those in the main cell. HSE06 then relaxed the best few at the charges that might be stable, with further starts where a carrier might settle on one atom. In the main cell the lowest states' energies add r²SCAN's change from that k-point to a 2×2×2 mesh. Charged cells have Kumagai and Oba's correction (Phys. Rev. B 89, 195205), by our own code, with the static permittivity. Band edges are the perfect crystal's in the same functional, a hybrid's from a coarse mesh plus r²SCAN's change to a fine one, and they aren't shifted to the measured gap. As a check of the size, r²SCAN's lowest structures were relaxed again in the large cell. There is no spin–orbit coupling, dispersion term or vibrational energy. Each run's spin is collinear and fixed. Open shells with no net spin were tried only on dangling bonds in a covalent crystal, or where some moments had turned over by themselves. Holes on separate anions were mostly tried only with parallel spins, so their net spin is undecided.", "known_error": "Against 60 measured levels of pairs, most of them in Si and none a deep one in an oxide, this method's HSE06 missed by 0.09 eV on average and by at most 0.42, so close levels or spins may be in the wrong order, and 14 of the 60 came out metastable or at or beyond a band's edge. Against 18 measured binding energies HSE06 missed by 0.21 eV on average and by at most 0.74, nearly always binding too strongly. Other functionals' values weren't checked against measurements. Levels in wide-gap oxides and nitrides are probably less sure, since they move with the share of exact exchange. The large cell moved about 95% of r²SCAN's levels and bindings by 0.09 eV or less, though it tends to move a layered host's further. Searching 61 defects again, with three times the random moves, found a lower state in HSE06 for 5 of them, by 0.2 to 0.5 eV, and at 7 of 183 stable charges.", "definitions": "The two parts are nearest neighbours of their kinds of site, and an interstitial lies beside its partner or on an atom beside it. A binding energy is the separate parts' energy less the pair's, so it's positive where they attract. At a fixed charge the parts share it in the cheapest way that their counted states allow, which may leave a hole (h⁺) or an electron (e⁻) to the crystal. At a given Fermi level each has its own stable charge, and electrons come and go at that level. A neutral defect is the lowest of its neutral state and its charged ones with their carriers given to the crystal, at the band's edge or self-trapped. Each charge has the lowest sites, shape and spin that were found for it, so a level may join states on unlike sites. Levels are thermodynamic. Stable charges, structures and unlabelled values are HSE06's. A level at or just beyond an edge is of a localised state, and may lie inside the real gap, above all where HSE06's is too narrow. Another functional's values are for the same charges, from its own valence band, and may lie outside its own gap. They're left out where no such state was obtained in it, or its lowest isn't counted. A state isn't counted if a carrier has over 30% of its weight spread on the far half of the atoms, so shallow, hydrogen-like levels are missing, and such a donor or acceptor shows as charged across the gap. Nor is one in which the host breaks down at an extreme charge, by joining its anions with more holes than the parts bring or by further atoms leaving their sites, though most that have a milder charge's shape do count, as do most pairs with v_O at +2. Such states weren't searched in full. A state's energy is its cell's less the perfect cell's, with its electrons exchanged at the valence band's top and no reservoir for its atoms. Its nearest atoms are in Å from its middle. An atom's moment is the spin in its share of the cell, which can be a neighbour's dangling bond's. A small v is a vacancy.", "notes_with_values_in_HSE06_unless_they_name_another_method": ["Some of these results are doubtful; see the notes after them."], "band_gap_eV": {"HSE06": 3.14, "r2SCAN": 2.6}, "binding_energies": {"at_fixed_charge": [{"reaction": "O_C(+2) + Sc_Si(-1) → O_C–Sc_Si(+1)", "binding_eV": {"HSE06": 2.51, "r2SCAN": 2.49, "r2SCAN_in_the_large_cell": 2.45}}, {"reaction": "O_C(+1) + Sc_Si(-1) → O_C–Sc_Si(0)", "binding_eV": {"HSE06": 2.13, "r2SCAN": 2.12, "r2SCAN_in_the_large_cell": 2.11}}, {"reaction": "O_C(0) + Sc_Si(-1) → O_C–Sc_Si(-1)", "binding_eV": {"HSE06": 1.84, "r2SCAN": 1.81, "r2SCAN_in_the_large_cell": 1.8}}], "by_fermi_level_in_HSE06": [{"fermi_level": "the valence band's top", "reaction": "O_C(+2) + Sc_Si(0) + e⁻ → O_C–Sc_Si(+1)", "binding_eV": {"HSE06": 2.04}}, {"fermi_level": "mid-gap", "reaction": "O_C(+2) + Sc_Si(-1) → O_C–Sc_Si(+1)", "binding_eV": {"HSE06": 2.51}}, {"fermi_level": "the conduction band's bottom", "reaction": "O_C(0) + Sc_Si(-1) → O_C–Sc_Si(-1)", "binding_eV": {"HSE06": 1.84}}], "between_neutral_defects_in_HSE06": {"binding_eV": {"HSE06": 4.0}, "with_their_carriers_in_the_crystal": []}, "further_apart_in_r2SCAN": {"charge": 1, "about": "Some pairings beyond nearest neighbours, on the nearest pair's kinds of site, each relaxed once at its spin, with no search. A negative energy means that it's bound more strongly.", "pairings": [{"sites_apart_Å": 3.61, "energy_above_the_nearest_pair_eV": {"r2SCAN": 1.7}}]}}, "stable_charges_in_HSE06": [1, 0, -1], "charge_transition_levels": [{"transition": "(+1/0)", "above_valence_band_eV": {"HSE06": 2.49, "r2SCAN": 2.05, "r2SCAN_in_the_large_cell": 2.02}, "below_conduction_band_in_HSE06_eV": 0.65}, {"transition": "(0/-1)", "above_valence_band_eV": {"HSE06": 2.63, "r2SCAN": 2.27, "r2SCAN_in_the_large_cell": 2.26}, "below_conduction_band_in_HSE06_eV": 0.51}], "parts_alone": {"O_C": {"stable_charges_in_HSE06": [2, 1, 0], "charge_transition_levels": [{"transition": "(+2/+1)", "above_valence_band_eV": {"HSE06": 2.12, "r2SCAN": 1.69, "r2SCAN_in_the_large_cell": 1.68}, "below_conduction_band_in_HSE06_eV": 1.02}, {"transition": "(+1/0)", "above_valence_band_eV": {"HSE06": 2.33, "r2SCAN": 1.97, "r2SCAN_in_the_large_cell": 1.96}, "below_conduction_band_in_HSE06_eV": 0.81}]}, "Sc_Si": {"stable_charges_in_HSE06": [0, -1], "charge_transition_levels": [{"transition": "(0/-1)", "above_valence_band_eV": {"HSE06": 0.47, "r2SCAN": 0.23, "r2SCAN_in_the_large_cell": 0.2}, "below_conduction_band_in_HSE06_eV": 2.67}], "levels_at_or_just_beyond_an_edge_in_HSE06": [{"transition": "(+1/0)", "above_valence_band_eV": {"HSE06": -0.04, "r2SCAN": -0.22}, "below_conduction_band_in_HSE06_eV": 3.18}]}}, "states": [{"method": "HSE06, with r²SCAN's change to the finer mesh in its energy", "charge": 2, "stable_for_fermi_levels_eV": null, "net_spin_μB": 1, "structure": "One Sc lies on a 4-fold site of Si, with 4 C at 2.08 to 2.87 Å and 1 O at 2.12 Å. One O lies 0.30 Å from a 4-fold site of C, with 3 Si at 1.93 Å and 1 Sc at 2.12 Å. Those two atoms are 2.12 Å apart. Its largest moments, in μB, are 0.48 on C and 0.12 on Sc.", "energy_eV": {"HSE06": -1816.152}, "of_which_Kumagai_Oba_correction_eV": 0.791}, {"method": "HSE06, with r²SCAN's change to the finer mesh in its energy", "charge": 1, "stable_for_fermi_levels_eV": [0.0, 2.49], "net_spin_μB": 0, "structure": "One O lies 0.33 Å from a 4-fold site of C, with 3 Si at 1.92 to 1.93 Å and 1 Sc at 2.11 Å. One Sc lies on a 4-fold site of Si, with 4 C at 2.09 to 2.93 Å and 1 O at 2.11 Å. Those two atoms are 2.11 Å apart.", "energy_eV": {"HSE06": -1816.567}, "of_which_Kumagai_Oba_correction_eV": 0.243, "nearest_atoms": ["O -0.88 0.50 -0.31", "Sc 0.88 -0.50 0.31", "Si -0.65 2.25 0.44", "Si -2.28 -0.56 0.44", "Si -0.66 0.38 -2.22", "C 0.95 -2.51 -0.25", "C 2.65 0.44 -0.25", "C 0.94 -0.54 2.44"], "next_state_found": {"method": "HSE06, with r²SCAN's change to the finer mesh in its energy", "higher_by_eV": {"HSE06": 0.25}, "net_spin_μB": 0, "structure": "One Sc lies on a 4-fold site of Si, with 3 C at 2.09 Å and 1 O at 2.13 Å. One O lies on a 4-fold site of C, with 3 Si at 1.93 Å and 1 Sc at 2.13 Å. Those two atoms are 2.13 Å apart."}}, {"method": "HSE06, with r²SCAN's change to the finer mesh in its energy", "charge": 0, "stable_for_fermi_levels_eV": [2.49, 2.63], "net_spin_μB": 1, "structure": "One O lies 0.57 Å from a 4-fold site of C, with 2 Si at 1.73 Å and 1 Sc at 2.05 Å. One Sc lies on a 4-fold site of Si, with 1 O at 2.05 Å and 3 C at 2.11 to 2.14 Å. Those two atoms are 2.05 Å apart. Its largest moments, in μB, are 0.43 on Si, 0.11 on O and 0.10 on Sc.", "energy_eV": {"HSE06": -1814.076}, "of_which_Kumagai_Oba_correction_eV": 0, "nearest_atoms": ["O -0.24 -0.90 -0.44", "Sc 0.24 0.90 0.44", "Si 0.09 -0.77 -2.13", "Si -1.49 -1.68 0.47", "C 1.90 2.04 -0.16", "C 0.19 1.05 2.56", "C -1.49 2.02 -0.14", "Si 1.93 -1.63 0.65"], "next_state_found": {"method": "HSE06, with r²SCAN's change to the finer mesh in its energy", "higher_by_eV": {"HSE06": 0.15}, "net_spin_μB": 1, "structure": "One Sc lies on a 4-fold site of Si, with 1 O at 2.08 Å and 3 C at 2.10 to 2.14 Å. One O lies 0.56 Å from a 4-fold site of C, with 2 Si at 1.73 Å and 1 Sc at 2.08 Å. Those two atoms are 2.08 Å apart. Its largest moments, in μB, are 0.43 on Si and 0.11 on O."}}, {"method": "HSE06, with r²SCAN's change to the finer mesh in its energy", "charge": -1, "stable_for_fermi_levels_eV": [2.63, 3.14], "net_spin_μB": 0, "structure": "One O lies 0.80 Å from a 4-fold site of C, with 2 Si at 1.67 to 1.68 Å and 1 Sc at 2.09 Å. One Sc lies 0.37 Å from a 4-fold site of Si, with 1 O at 2.09 Å and 3 C at 2.11 to 2.27 Å. Those two atoms are 2.09 Å apart.", "energy_eV": {"HSE06": -1811.451}, "of_which_Kumagai_Oba_correction_eV": 0.086, "nearest_atoms": ["O 0.90 0.52 0.14", "Sc -0.90 -0.52 -0.14", "Si 2.14 -0.60 0.29", "Si 0.55 2.15 0.29", "C -1.09 -2.58 -0.56", "C -2.78 0.35 -0.56", "C -1.05 -0.61 2.12", "C 0.46 2.09 2.13", "C 2.05 -0.64 2.14"], "next_state_found": {"method": "HSE06, with r²SCAN's change to the finer mesh in its energy", "higher_by_eV": {"HSE06": 0.13}, "net_spin_μB": 0, "structure": "One O lies 0.77 Å from a 4-fold site of C, with 2 Si at 1.68 to 1.69 Å and 1 Sc at 2.09 Å. One Sc lies on a 4-fold site of Si, with 1 O at 2.09 Å and 3 C at 2.12 to 2.20 Å. Those two atoms are 2.09 Å apart."}}], "search": {"charges_tried": [-3, -2, -1, 0, 1, 2, 3], "r2SCAN_relaxations_in_the_small_cell": 364, "r2SCAN_relaxations_in_the_main_cell": 34, "HSE06_relaxations": 16}, "host_crystal": {"lattice": "relaxed in r²SCAN", "primitive_cell_Å": ["3.0775 0.0000 0.0000", "-1.5388 2.6652 0.0000", "0.0000 0.0000 10.0765"], "atoms_Å": ["Si 0.0000 0.0000 10.0762", "Si 0.0000 0.0000 5.0380", "Si 0.0000 1.7768 2.5194", "Si 1.5388 0.8884 7.5577", "C 0.0000 0.0000 1.8885", "C 0.0000 0.0000 6.9268", "C 0.0000 1.7768 4.4143", "C 1.5388 0.8884 9.4526"], "static_permittivity_in_r2SCAN_xx_yy_zz": [9.7, 9.7, 10.4], "supercells": {"small": {"atoms": 96, "nearest_image_Å": 10.7}, "main": {"atoms": 160, "nearest_image_Å": 12.3, "matrix": [[0, 4, 0], [2, -1, -1], [-5, -2, 0]], "k_point": [0.188, 0.145, 0.25]}, "large": {"atoms": 320, "nearest_image_Å": 15.9}}}, "notes_on_the_results": {"notes_with_values_in_HSE06_unless_they_name_another_method": ["Sc_Si(+1) has another spin within 0.1 eV, so its spin is undecided."]}, "run_times": ["search of many r²SCAN relaxations, four at a time, in the small cell, 11 runs (96 atoms): 474 to 1,241 s each on 16 vCPUs (AMD EPYC).", "r²SCAN relaxation, in the main cell, 36 runs: 28 to 136 s each on 8 vCPUs (AMD EPYC, Intel Xeon).", "HSE06 band edges, in the primitive cell (8 atoms): 8 s on 32 vCPUs (AMD EPYC).", "r²SCAN band edges, in the primitive cell, 2 runs (8 atoms): 6 to 10 s each on 32 vCPUs (AMD EPYC).", "HSE06 relaxation, in the main cell, 17 runs: 5 to 14 s each on one H100.", "r²SCAN single point, in the main cell on 2×2×2 k-points, 27 runs: 33 to 98 s each on 16 vCPUs (AMD EPYC).", "r²SCAN single point, in the main cell, 12 runs: 16 to 67 s each on 8 vCPUs (AMD EPYC).", "r²SCAN relaxation, in the large cell: 31 s on 32 vCPUs (AMD EPYC).", "r²SCAN relaxation, in the large cell, 3 runs: 5 to 7 s each on one H100."]}